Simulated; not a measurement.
{"reaction": "Zr(NEt2)4 → Zr(NHEt)(NEt2)3 + C2H4", "what": "Loss of an alkene from NEt2 in tetrakis(diethylamido)zirconium, in the gas", "ligands": {"NEt2": "diethylamido", "NHEt": "ethylamido"}, "about": "Each species is calculated as one uncharged molecule in vacuum, in its lowest form found, whatever its form in a real solid, liquid or vapour. Molecules are chosen to fill series, and some have never been made.", "series": ["Loss of an alkene from NEt2 in M(NEt2)4, in the gas", "Loss of an alkene from X in ZrX4, in the gas", "Loss of an alkene from NEt2 in Zr(NEt2)Z3, in the gas"], "method": {"program": "The DFT code, in Gaussian basis sets, with all electrons and scalar relativity (X2C).", "structures": "Shapes, conformers and spins were searched with the learned potential OrbMol-v2. The lowest few of each spin were then relaxed in PBE0-D3(BJ), which also gave the harmonic vibrations. That used x2c-TZVPPall on C and H, and the energies' basis on other atoms.", "energies": "Single points on those structures, each with a search for lower electronic states, in x2c-TZVPPall (quadruple zeta from K on) with added diffuse functions, and with no counterpoise correction. Open shells are unrestricted, and so is a singlet where that lowers it. Each species has the spin that is lowest in ωB97M-V, which is the main method. ωB97M(2) is a double hybrid.", "thermal_terms": "An ideal gas at 1 bar, of rigid rotors with PBE0-D3(BJ)'s unscaled harmonic vibrations. The entropy of modes under about 100 cm⁻¹ is damped by Grimme's formula. Only one conformer counts, so entropies and free energies of floppy molecules are rough. All the methods share these terms, and the spin–orbit shift.", "charges_and_bond_orders": "Intrinsic charges and spin populations come from the DFT code's own form of intrinsic atomic orbitals, and bond orders are Wiberg–Mayer indices in similar orbitals.", "spin_orbit_coupling": "Its shift is that of self-consistent two-component PBE0, in a triple-zeta basis with spin–orbit core potentials on heavy atoms. A light degenerate radical has its first-order lowering instead, and a free F, Cl or Br atom has its hydride's shift plus that lowering (an atom's from the DFT code's built-in PBE atom)."}, "check_against_measurements": "This kind of step is unchecked, as the check had no such case. On 16 measured enthalpies of reductive elimination (of H2, CH4, SiH4 or a halogen, mostly from groups 13 and 14), ωB97M-V is off by a mean of 11 kJ/mol (3.7%), and passes the marks that were set beforehand.", "check_of_the_search": "Of 139 random reactions that were searched again, with 2.5 times the effort and other random starts, 0 of 263 species and 2 of 32 saddles came out over 4 kJ/mol lower. The largest fall in a barrier was 41 kJ/mol (13%). The reaction enthalpies moved by a mean of 0.1 kJ/mol (0.04%). That leaves out 1 whose repeat hadn't ended.", "products_less_reactants": {"enthalpy_at_298_K_kJ_per_mol": {"ωB97M-V": 72.6, "PBE0-D3(BJ)": 87.8, "r²SCAN-D4": 75.2, "ωB97M(2)": 75.6}, "agreement": "The 4 values agree on its sign. They span 15 kJ/mol, or 21% of ωB97M-V's.", "its_parts_kJ_per_mol": {"ωB97M-V electronic energy": 83.6, "spin–orbit shift": 0.0, "PBE0-D3(BJ) zero-point energy": -13.7, "heating to 298 K": 2.7}, "PBE0-D3(BJ)_entropy_at_298_K_J_per_mol_K": 164, "ωB97M-V_Gibbs_energy_at_1_bar_kJ_per_mol": {"298 K": 24, "500 K": -11, "700 K": -45}, "D3(BJ)_dispersion's_part_of_PBE0's_value_kJ_per_mol": 19.6}, "barrier": {"path": "One step, in the reactant's spin, in which a hydrogen moves from the alkyl group's second carbon to the ligand's donor atom, whose bond to that group breaks. No other mechanism was searched, and one may be faster.", "search": "It's the lowest found in 48 tries with the learned potential OrbMol-v2, refined in PBE0-D3(BJ). Only the potential's own saddle, which lies close by, was followed downhill to both sides.", "check_against_measurements": "This kind of step is unchecked, as the check had no such case. A check on 9 measured activation energies (of β-hydride elimination from alkyls of B, Al and Ga, and of the decay of SiH4, Si2H6 and GeH4) missed its marks, as only 5 gave a saddle in PBE0. With ωB97M-V added for such saddles, 9 of the same cases give one, and ωB97M-V is off by a mean of 10 kJ/mol (6.3%), and most on Si2H6, whose saddle lies under its products. Its changes between like molecules are 83% off, and too few are clear for a verdict.", "from_the_separate_reactants_to_the_saddle_without_tunnelling": {"enthalpy_at_298_K_kJ_per_mol": {"ωB97M-V": 259.9, "PBE0-D3(BJ)": 254.0, "r²SCAN-D4": 249.3, "ωB97M(2)": 262.1}, "agreement": "The 4 values agree on its sign. They span 13 kJ/mol, or 5% of ωB97M-V's.", "its_parts_kJ_per_mol": {"ωB97M-V electronic energy": 275.1, "spin–orbit shift": 0.0, "PBE0-D3(BJ) zero-point energy": -13.5, "heating to 298 K": -1.7}, "PBE0-D3(BJ)_entropy_at_298_K_J_per_mol_K": -16, "ωB97M-V_Gibbs_energy_at_1_bar_kJ_per_mol": {"298 K": 265, "500 K": 267, "700 K": 268}, "D3(BJ)_dispersion's_part_of_PBE0's_value_kJ_per_mol": -6.6}, "saddle_in_PBE0-D3(BJ)": {"imaginary_wavenumber_cm⁻¹": 1065, "breaking": [{"bond": "C–H", "length_Å": 1.686, "order": 0.32}, {"bond": "N–C", "length_Å": 1.523, "order": 0.91}], "forming": [{"bond": "N–H", "length_Å": 1.165, "order": 0.55}], "moving_hydrogen's_intrinsic_charge_e": 0.25, "centre's_intrinsic_charge_e": 1.37, "atoms_Å": "Zr 0.000 0.000 0.000; C 2.877 1.033 2.592; C 2.150 1.464 1.329; N 1.962 0.409 0.351; C 3.159 0.048 -0.365; C 2.898 -0.964 -1.463; H 2.333 0.228 3.091; H 3.886 0.676 2.376; H 2.957 1.869 3.289; H 1.177 1.890 1.633; H 2.686 2.305 0.863; H 3.614 0.951 -0.805; H 3.912 -0.359 0.324; H 2.495 -1.893 -1.054; H 2.182 -0.578 -2.192; H 3.823 -1.207 -1.988; C -2.452 -2.711 1.541; C -1.750 -2.266 0.268; N -0.344 -1.944 0.425; C 0.518 -3.025 0.850; C 0.606 -4.174 -0.144; H -3.518 -2.862 1.356; H -2.340 -1.960 2.325; H -2.046 -3.652 1.914; H -1.896 -3.022 -0.516; H -2.264 -1.370 -0.116; H 0.196 -3.414 1.825; H 1.514 -2.606 1.011; H 0.935 -3.815 -1.122; H -0.355 -4.673 -0.275; H 1.320 -4.923 0.204; C -0.719 2.224 3.177; C -1.021 0.859 2.622; N -1.390 1.201 1.184; C -2.834 1.367 1.013; C -3.181 1.984 -0.324; H -0.977 2.240 1.511; H -1.552 2.641 3.746; H 0.190 2.281 3.778; H -1.831 0.265 3.058; H -0.135 0.200 2.618; H -3.198 2.009 1.824; H -3.327 0.397 1.126; H -2.821 1.369 -1.150; H -4.262 2.094 -0.422; H -2.734 2.976 -0.419; C 0.319 2.512 -1.847; C -0.279 1.418 -2.712; N -0.459 0.172 -1.996; C -0.873 -0.916 -2.860; C -2.306 -0.816 -3.363; H -0.312 2.736 -0.981; H 0.412 3.440 -2.412; H 1.314 2.238 -1.488; H -1.235 1.778 -3.118; H 0.375 1.253 -3.583; H -0.752 -1.857 -2.317; H -0.194 -0.975 -3.725; H -2.550 -1.673 -3.995; H -2.469 0.086 -3.954; H -3.008 -0.802 -2.526"}}, "rates": {"method": "Transition-state theory for this one path, with no tunnelling or recrossing. It's capped where the step or its reverse would outrun the collisions of hard spheres 5 Å across. It's the forward rate alone, in the high-pressure limit, so a small molecule at a reactor's pressure can be far slower, and a surface far faster. The rates aren't checked against measurements, and an error of 10 kJ/mol changes one 8-fold at 300 °C. The methods share their entropies, whose error can be tenfold too, and isn't in the spread.", "200 °C": {"log10_of_the_rate_per_s": {"ωB97M-V": -16.4, "PBE0-D3(BJ)": -15.8, "r²SCAN-D4": -15.2, "ωB97M(2)": -16.7}, "spread_across_methods_in_powers_of_ten": 1.4, "in_ωB97M-V": {"set_by": "the saddle", "ΔH_kJ_per_mol": 260, "log10_of_the_prefactor_of_exp(−ΔH/RT)_per_s": 12.2}}, "300 °C": {"log10_of_the_rate_per_s": {"ωB97M-V": -11.3, "PBE0-D3(BJ)": -10.7, "r²SCAN-D4": -10.3, "ωB97M(2)": -11.5}, "spread_across_methods_in_powers_of_ten": 1.2, "in_ωB97M-V": {"set_by": "the saddle", "ΔH_kJ_per_mol": 260, "log10_of_the_prefactor_of_exp(−ΔH/RT)_per_s": 12.4}}, "400 °C": {"log10_of_the_rate_per_s": {"ωB97M-V": -7.6, "PBE0-D3(BJ)": -7.2, "r²SCAN-D4": -6.8, "ωB97M(2)": -7.8}, "spread_across_methods_in_powers_of_ten": 1.0, "in_ωB97M-V": {"set_by": "the saddle", "ΔH_kJ_per_mol": 259, "log10_of_the_prefactor_of_exp(−ΔH/RT)_per_s": 12.5}}}, "species": [{"species": "Zr(NEt2)4", "name": "tetrakis(diethylamido)zirconium", "formula": "C16H40N4Zr", "spin": "singlet", "starts_relaxed": {"by the learned potential": 60, "by DFT, until clearly higher": 2}, "in_PBE0-D3(BJ)": {"bonds_to_the_centre": [{"ligand": "NEt2", "count": 3, "distances_Å": {"Zr–N": 2.055}, "bond_order": 0.93, "relaxed_force_constant_N_per_m": 267, "ligand's_intrinsic_charge_e": -0.34}, {"ligand": "NEt2", "count": 1, "distances_Å": {"Zr–N": 2.067}, "bond_order": 0.92, "relaxed_force_constant_N_per_m": 264, "ligand's_intrinsic_charge_e": -0.35}], "angles_degrees": {"N–Zr–N": [106, 107, 108, 109, 110, 116]}, "centre's_charge_e": {"intrinsic": 1.35, "Bader": 2.39}, "dipole_moment_D": 0.6, "highest_filled_level_eV": -5.5, "orbital_gap_eV": 5.26, "zero_point_energy_kJ_per_mol": 1451.2, "entropy_at_298_K_J_per_mol_K": 814, "strongest_harmonic_infrared_bands_[cm⁻¹,km/mol]": [[1037, 131], [2947, 194], [2957, 201], [2991, 149], [3120, 316]], "atoms_Å": "Zr 0.000 0.000 0.000; C 3.224 0.617 2.604; C 2.547 1.359 1.460; N 1.936 0.495 0.479; C 2.854 -0.236 -0.374; C 3.656 0.619 -1.345; H 2.506 -0.025 3.119; H 4.041 -0.014 2.249; H 3.641 1.319 3.329; H 1.771 2.009 1.874; H 3.274 2.037 0.991; H 3.540 -0.856 0.222; H 2.273 -0.959 -0.968; H 2.990 1.173 -2.007; H 4.290 1.337 -0.822; H 4.306 -0.008 -1.959; C -2.160 -2.724 1.825; C -1.605 -2.519 0.423; N -0.253 -1.999 0.387; C 0.773 -2.971 0.699; C 1.079 -3.932 -0.442; H -3.173 -3.131 1.788; H -2.190 -1.772 2.358; H -1.545 -3.416 2.403; H -1.671 -3.461 -0.141; H -2.266 -1.823 -0.108; H 0.501 -3.550 1.593; H 1.689 -2.437 0.967; H 1.428 -3.384 -1.319; H 0.195 -4.501 -0.737; H 1.852 -4.648 -0.153; C -0.823 2.431 3.003; C -1.020 1.035 2.427; N -1.458 0.997 1.050; C -2.784 1.519 0.846; C -3.330 1.219 -0.535; H -0.155 3.020 2.371; H -1.773 2.963 3.070; H -0.398 2.381 4.008; H -1.719 0.477 3.073; H -0.062 0.489 2.514; H -2.810 2.608 1.005; H -3.465 1.093 1.602; H -3.395 0.142 -0.706; H -4.330 1.640 -0.648; H -2.690 1.636 -1.313; C 0.228 2.643 -1.840; C -0.052 1.463 -2.753; N -0.329 0.245 -2.025; C -0.836 -0.812 -2.874; C 0.192 -1.404 -3.829; H -0.621 2.844 -1.181; H 0.421 3.544 -2.424; H 1.106 2.463 -1.213; H -0.917 1.707 -3.392; H 0.799 1.343 -3.441; H -1.693 -0.438 -3.458; H -1.223 -1.617 -2.242; H -0.247 -2.213 -4.417; H 1.039 -1.810 -3.271; H 0.574 -0.657 -4.526"}}, {"species": "Zr(NHEt)(NEt2)3", "name": "tris(diethylamido)(ethylamido)zirconium", "formula": "C14H36N4Zr", "spin": "singlet", "starts_relaxed": {"by the learned potential": 80, "by DFT, until clearly higher": 2}, "in_PBE0-D3(BJ)": {"bonds_to_the_centre": [{"ligand": "NHEt", "count": 1, "distances_Å": {"Zr–N": 2.069}, "bond_order": 0.93, "relaxed_force_constant_N_per_m": 258, "ligand's_intrinsic_charge_e": -0.39}, {"ligand": "NEt2", "count": 2, "distances_Å": {"Zr–N": 2.062}, "bond_order": 0.95, "relaxed_force_constant_N_per_m": 269, "ligand's_intrinsic_charge_e": -0.33}, {"ligand": "NEt2", "count": 1, "distances_Å": {"Zr–N": 2.042}, "bond_order": 0.96, "relaxed_force_constant_N_per_m": 282, "ligand's_intrinsic_charge_e": -0.31}], "angles_degrees": {"N–Zr–N": [104, 109, 110, 115]}, "centre's_charge_e": {"intrinsic": 1.35, "Bader": 2.4}, "dipole_moment_D": 0.83, "highest_filled_level_eV": -5.62, "orbital_gap_eV": 5.37, "zero_point_energy_kJ_per_mol": 1303.3, "entropy_at_298_K_J_per_mol_K": 759, "strongest_harmonic_infrared_bands_[cm⁻¹,km/mol]": [[1180, 160], [2956, 363], [2965, 273], [3119, 133], [3129, 200]], "atoms_Å": "Zr 0.000 0.000 0.000; C -2.402 -2.285 -2.695; C -1.033 -1.650 -2.507; N -1.063 -0.435 -1.722; H -2.849 -2.533 -1.731; H -2.337 -3.196 -3.295; H -3.078 -1.594 -3.207; H -0.370 -2.366 -2.009; H -0.585 -1.476 -3.497; H -1.654 0.257 -2.166; C 2.415 -0.027 -2.102; C 2.795 -0.952 -0.961; N 1.744 -1.100 0.022; C 2.069 -2.082 1.039; C 3.096 -1.613 2.061; H 3.243 0.070 -2.806; H 1.548 -0.404 -2.649; H 2.173 0.979 -1.745; H 3.718 -0.574 -0.497; H 3.053 -1.940 -1.376; H 1.153 -2.353 1.569; H 2.436 -3.002 0.557; H 4.043 -1.342 1.591; H 3.302 -2.400 2.791; H 2.725 -0.738 2.598; C -0.470 0.918 3.386; C -1.385 -0.200 2.930; N -1.049 -0.705 1.621; C -1.668 -1.982 1.328; C -3.181 -1.940 1.173; H -0.754 1.263 4.381; H -0.512 1.767 2.703; H 0.566 0.574 3.428; H -1.325 -1.026 3.656; H -2.426 0.155 2.971; H -1.238 -2.384 0.398; H -1.400 -2.711 2.110; H -3.666 -1.622 2.097; H -3.457 -1.241 0.381; H -3.573 -2.926 0.915; C 2.509 2.341 1.069; C 1.262 2.986 0.501; N 0.250 2.020 0.167; C -1.048 2.590 -0.125; C -1.129 3.385 -1.421; H 3.258 3.098 1.308; H 2.952 1.640 0.360; H 2.278 1.787 1.981; H 0.856 3.697 1.240; H 1.540 3.592 -0.374; H -1.795 1.774 -0.174; H -1.385 3.219 0.715; H -2.147 3.738 -1.599; H -0.821 2.767 -2.267; H -0.476 4.259 -1.387"}}, {"species": "C2H4", "name": "ethylene", "formula": "C2H4", "smiles": "C=C", "spin": "singlet"}], "run_times": ["search over shapes, conformers and spins, with the learned potential OrbMol-v2, 3 runs (6 to 61 atoms): 14 to 1,745 s each on 4 vCPUs (AMD EPYC).", "PBE0-D3(BJ) relaxations and vibrations, in the DFT code, 2 runs (55 to 61 atoms): 1,213 to 1,263 s each on 32 vCPUs (AMD EPYC).", "single points in four functionals, with PBE0's charges and bond orders, in the DFT code, 3 runs (55 to 61 atoms): 364 to 494 s each on 32 vCPUs (AMD EPYC).", "PBE0-D3(BJ) relaxations and vibrations, in the DFT code (6 atoms): 10 s on 4 vCPUs (AMD EPYC).", "single points in four functionals, with PBE0's charges and bond orders, in the DFT code (6 atoms): 17 s on 4 vCPUs (AMD EPYC).", "PBE0 single points without and with spin–orbit coupling, in the DFT code, 2 runs (61 atoms): 46 to 47 s each on 32 vCPUs (AMD EPYC).", "PBE0 single points without and with spin–orbit coupling, in the DFT code (55 atoms): 71 s on 16 vCPUs (AMD EPYC).", "PBE0 single points without and with spin–orbit coupling, in the DFT code (6 atoms): 3 s on 4 vCPUs (AMD EPYC).", "search for the saddle point, with the learned potential OrbMol-v2 (61 atoms): 5,028 s on 4 vCPUs (AMD EPYC).", "PBE0-D3(BJ) saddle search and vibrations, in the DFT code (61 atoms): 683 s on 32 vCPUs (AMD EPYC)."]}